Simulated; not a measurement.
{"formula": "Mg6SiO8", "space_group": "Fm-3m", "property": "Seebeck coefficient against doping and temperature", "of": {"carriers": "holes"}, "method": {"name": "Boltzmann equation at a constant relaxation time, on HSE06's bands with spin–orbit coupling, as our own script fitted them to its levels and r²SCAN's", "program": "The DFT code and BoltzTraP2 26.3.1"}, "notes": ["BoltzTraP2 interpolated the bands from 76 k-points that symmetry leaves distinct, and misses further points near the edges by about 1 meV.", "Each mass is that of one parabolic band with as many holes and the same conductivity or Seebeck coefficient.", "While one sign of carrier conducts, the coefficient depends on how the relaxation time changes with energy, and not on its length. The second set of values has scattering in proportion to the density of states, which in doped crystals missed measurements by more, nearly always falling short, and sometimes had the wrong sign.", "Doping only moves the Fermi level in the static crystal's bands, which is crude at 10²¹ per cm³. Phonon drag and polarons are left out, and whether the crystal can be so doped or so heated isn't calculated.", "The remaining notes are on the crystal's structure and ground state.", "The gap in r²SCAN is typically 20 to 30% too narrow, by our tests."], "caution": "Some of these results are doubtful; see the notes after them.", "values": {"net_doping_per_cm3": [1e+18, 1e+19, 1e+20, 1e+21], "seebeck_coefficient_microvolt_per_K": {"300 K": [802, 603, 405, 210], "600 K": [859, 661, 462, 263], "900 K": [886, 688, 490, 290]}, "seebeck_coefficient_with_scattering_by_density_of_states_microvolt_per_K": {"300 K": [779, 581, 383, 190], "600 K": [839, 641, 442, 244], "900 K": [868, 670, 472, 273]}, "conductivity_over_relaxation_time_1e18_per_ohm_m_s": {"300 K": [0.0072, 0.072, 0.72, 7.3], "600 K": [0.0071, 0.071, 0.71, 7.1], "900 K": [0.0064, 0.064, 0.64, 6.3]}, "fermi_level_below_the_valence_band_top_eV": {"300 K": [-0.18, -0.12, -0.06, 0.01], "600 K": [-0.41, -0.29, -0.17, -0.04], "900 K": [-0.65, -0.47, -0.29, -0.11]}, "conductivity_mass_in_electron_masses": {"300 K": [3.9, 3.9, 3.9, 3.9], "600 K": [4.0, 4.0, 4.0, 4.0], "900 K": [4.4, 4.4, 4.4, 4.5]}, "seebeck_mass_in_electron_masses": {"300 K": [11, 11, 11, 10], "600 K": [8.5, 8.5, 8.4, 8.2], "900 K": [7.0, 7.0, 7.0, 6.8]}, "highest_power_factor_over_relaxation_time_1e10_W_per_m_K2_s": {"300 K": 32, "600 K": 49, "900 K": 53}, "doping_at_that_power_factor_per_cm3": {"300 K": 1e+21, "600 K": 1e+21, "900 K": 1e+21}, "seebeck_coefficient_at_that_power_factor_microvolt_per_K": {"300 K": 210, "600 K": 263, "900 K": 290}, "gap_of_these_bands_eV": 6.83}, "structure": {"cell": {"a": 8.307}, "sites": [["Mg", "24d", 0, 0.25, 0.25], ["Si", "4a", 0, 0, 0], ["O", "8c", 0.25, 0.25, 0.25], ["O", "24e", 0.2188, 0, 0]], "relaxed_in": "r²SCAN", "starting_structure": "a calculated one from the Alexandria database"}, "ground_state": {"method": "r²SCAN", "program": "dft", "energy_above_hull_meV_per_atom": 45, "magnetic_order": "none"}, "notes_on_the_results": {"notes": ["The bands are r²SCAN's, corrected by a fit to HSE06's own levels at 36 k-points. Near the edges the fit misses a point that is left out of it by about 2 meV, on average.", "The bands have a gap of 6.83 eV, against a gap of 5.86 eV in r²SCAN with spin–orbit coupling.", "Within 0.3 eV of their top, the valence bands have maxima at Γ (one valley, shared by 2 bands) and at Γ (one valley, 0.05 eV lower).", "The highest power factor is sought among the dopings of 10¹⁷ to 10²¹ per cm³ that give the coefficient the carriers' own sign, and leave the Fermi level within 0.5 eV of the gap. At 300, 600 and 900 K it is still rising at one of those limits."], "on_the_method": {"known_error": "In our only tests with gaps over 1 eV in r²SCAN, on three oxides and TiCoSb, whose gaps reach 2.2 eV, it fell short of all 14 measured coefficients, typically by a third."}}, "run_times": {"this_property": ["r²SCAN+SOC single point with band energies, 2 runs (15 atoms, 4×4×4 k-mesh): 6 s (bands at 20 k-points) and 10 s (bands at 60 k-points) on 16 vCPUs (AMD EPYC).", "r²SCAN+SOC single point with band energies, 3 runs (15 atoms, 4×4×4 k-mesh): from 11 s (bands at 4 k-points) to 14 s (bands at 10 k-points) on 4 vCPUs (AMD EPYC), summing to 36 s.", "Gaussian-process model of a hybrid's correction to the bands, 3 runs: 1 to 2 s each on 4 vCPUs (AMD EPYC), summing to 5 s.", "HSE06+SOC single point with band energies, 2 runs (15 atoms, 3×3×3 k-mesh, light settings): 65 s (bands at 18 k-points) and 67 s (bands at 14 k-points) on 16 vCPUs (AMD EPYC).", "BoltzTraP2, band interpolation and Boltzmann transport (15 atoms, 12 bands, 76 irreducible k-points): 10 s on 4 vCPUs (AMD EPYC).", "BoltzTraP2, band interpolation and search for valleys (15 atoms, 12 bands, 76 irreducible k-points): 4 s on 4 vCPUs (AMD EPYC).", "Together these used 43 vCPU-minutes."]}}